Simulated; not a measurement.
{"formula": "LiVMoO6", "space_group": "Cm", "property": "effective masses", "method": {"name": "r²SCAN without spin–orbit coupling or phonons, as the bare bands' conductivity masses, averaged over each edge's carriers at 300 K", "program": "The DFT code and BoltzTraP2 26.3.1"}, "notes": ["A carrier's mass is the harmonic mean over directions.", "The distance to the next band is the least at one k-point, among the states within 0.1 eV of the edge.", "Values are capped at 50 mₑ. A heavier mass is only rough, and the interpolation's noise can make it far too light.", "Coordinates of k are in the reciprocal axes of the conventional cell.", "The remaining notes are on the crystal's structure and ground state.", "In a chromate or an alkali metal's vanadate, the gap in r²SCAN can be too wide, as four were by 15 to 23% in our tests."], "caution": "Some of these results are doubtful; see the notes after them.", "structure": {"cell": {"a": 9.334, "b": 3.628, "c": 6.659, "beta": 111.86}, "sites": [["Li", "2a", 0, 0, 0], ["V", "2a", 0.2105, 0, 0.6869], ["Mo", "2a", 0.8356, 0, 0.3796], ["O", "2a", 0.0456, 0, 0.7294], ["O", "2a", 0.3325, 0, 0.4698], ["O", "2a", 0.3503, 0, 0.9207], ["O", "2a", 0.6821, 0, 0.1404], ["O", "2a", 0.7175, 0, 0.5991], ["O", "2a", 0.9951, 0, 0.306]], "relaxed_in": "r²SCAN", "starting_structure": "a calculated one from the Materials Project"}, "values": {"electron_mass_mₑ": 5.5, "electron_masses_by_direction_mₑ": {"along b": 2.4, "at 10° from a": 8.7, "at 10° from the normal to the ab plane": "over 50"}, "electron_density_of_states_mass_mₑ": 14, "effective_density_of_conduction_states_at_300_K_per_cm3": 1.4e+21, "conduction_bottom_at": "near k = (0.53, 0.4, −0.61)", "distance_to_the_next_conduction_band_eV": 0.18, "hole_mass_mₑ": 3.1, "hole_masses_by_direction_mₑ": {"at 8° from a": 2.2, "at 8° from the normal to the ab plane": 3.5, "along b": 4.2}, "hole_density_of_states_mass_mₑ": 5.3, "effective_density_of_valence_states_at_300_K_per_cm3": 3.1e+20, "valence_top_at": "zone-boundary point k = (0.5, 0.5, −0.5)", "distance_to_the_next_valence_band_eV": 0.25}, "ground_state": {"method": "r²SCAN", "program": "dft", "energy_above_hull_meV_per_atom": 11, "magnetic_order": "none"}, "notes_on_the_results": {"notes": ["Electrons, whose edge lies at a point near k = (0.53, 0.4, −0.61): 2.42 mₑ along b, 8.68 at 10° from a and 61 at 10° from the normal to the ab plane, with a harmonic mean of 5.51. Their density-of-states mass, with all bands and valleys, is 14.5 mₑ. At the edge's own wavevector, the next band lies 0.31 eV higher. Among the states within 0.1 eV of the edge, that vertical distance falls to about 0.18 eV."], "on_the_method": {"known_error": "We have no test on bands as narrow as its electrons' and holes', whose masses depend strongly on the functional, and whose real carriers often hop as small polarons."}}, "run_times": {"this_property": ["r²SCAN single point with band energies, 2 runs (9 atoms, 100 k-points): 8 s (bands at 1 k-point) and 21 s (bands at 144 k-points) on 4 vCPUs (Intel Xeon).", "r²SCAN single point with band energies, 4 runs (9 atoms, 100 k-points): from 8 s (bands at 265 k-points) to 24 s (bands at 320 k-points) on 16 vCPUs (Intel Xeon), summing to 64 s.", "BoltzTraP2, band interpolation and Boltzmann transport (9 atoms, 4 bands, 670 irreducible k-points): 15 s on 4 vCPUs (Intel Xeon).", "Together these used 20 vCPU-minutes."]}}